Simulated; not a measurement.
{"formula": "VRh4Ge2", "space_group": "R-3m", "property": "Bader charges", "method": {"name": "r²SCAN, with Bader's analysis of the density", "program": "our DFT code", "known_error": "In our tests on over 100 crystals, our DFT code's and VASP's mean charges of an element differed by 0.01 e in the median, and by about 0.3 e at most, in perchlorates, where our DFT code's match a calculation with all the electrons."}, "notes": ["Sites are numbered by element in the order of the structure's list, and are given only where an element's atoms differ by 0.05 e or more.", "A Bader charge is not an oxidation state: in a salt it's usually smaller, and in an alloy it also counts how the atoms share the space.", "Our own script averages the atoms' charges, and gives any maximum of the density on a bond between two like atoms of a non-metal or metalloid to those atoms.", "Electrons between the atoms, as in an electride, count as an atom's unless the density has a maximum there.", "The remaining notes are on the crystal's structure and ground state.", "r²SCAN can give a metal moments that are too large, or that the real one lacks, and can choose the wrong order."], "structure": {"cell": {"a": 4.168, "c": 20.425}, "sites": [["V", "3a", 0, 0, 0], ["Rh", "6c", 0, 0, 0.124], ["Rh", "6c", 0, 0, 0.3739], ["Ge", "6c", 0, 0, 0.2455]], "relaxed_in": "r²SCAN", "starting_structure": "a calculated one from the Alexandria database"}, "values": {"mean_charges_e": {"V": 1.25, "Rh": -0.5, "Ge": 0.37}, "charges_of_unlike_sites_e": {"Rh1": -0.39, "Rh2": -0.61}, "mean_basin_volumes_Å3": {"V": 8.8, "Rh": 17.0, "Ge": 12.9}}, "ground_state": {"method": "r²SCAN", "program": "our DFT code", "energy_above_hull_meV_per_atom": 36, "magnetic_order": "antiferromagnetic"}, "run_times": {"this_property": ["Our DFT code, r²SCAN single point with Bader charges (14 atoms, 432 k-points, spin-polarised): 95 s on 16 vCPUs (Intel Xeon)."]}}